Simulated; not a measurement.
{"formula": "RhSi", "space_group": "P2_1/c", "property": "relaxed structure and ground state", "method": {"name": "r²SCAN", "program": "dft", "in_general": "The crystal is relaxed with density functional theory in a plane-wave PAW code, using r²SCAN, a meta-GGA functional, with spin. DFT starts from a learned potential's guess (PET-MAD or PET-OMat) where that lies near the starting structure, and from the starting structure too where the guess goes far. A few collinear magnetic orders are tried wherever a moment survives, and the relaxation keeps the starting symmetry unless such an order lowers it. All this is at 0 K, for perfectly ordered crystals, without zero-point energy, spin–orbit coupling, a Hubbard U or long-range dispersion forces."}, "structure": {"cell": {"a": 4.563, "b": 4.567, "c": 5.584, "beta": 114.92}, "sites": [["Rh", "4e", 0.2, 0.1432, 0.3802], ["Si", "4e", 0.2851, 0.646, 0.5555]], "relaxed_in": "r²SCAN", "starting_structure": "a measured one from the Crystallography Open Database", "before_relaxation": {"space_group": "P2_1/c", "cell": {"a": 4.588, "b": 4.568, "c": 5.535, "beta": 115.92}, "sites": [["Rh", "4e", 0.1994, 0.1499, 0.3994], ["Si", "4e", 0.303, 0.638, 0.606]]}}, "values": {"volume_Å3_per_atom": 13.19, "density_g_per_cm3": 8.25, "formation_energy_eV_per_atom": -0.822, "cohesive_energy_eV_per_atom": 5.88, "band_gap_eV": 0.0, "magnetic_order": "none"}, "measured": ["Measured at an unlisted temperature: a = 4.588 Å, b = 4.568 Å, c = 5.535 Å and β = 115.92° (Schellenberg et al., Journal of the Less-Common Metals 109, 261, 1985; COD 1540903). The relaxed volume is 1.1% larger. In the measured cell, the relaxed fractional coordinates put every atom within 0.26 Å of its measured place."], "notes_on_the_results": {"notes": ["Relaxed RhSi: space group P2_1/c, 8 atoms in the primitive cell, 13.19 Å³ per atom, 8.25 g/cm³", "Neighbours: Rh has 7 Si (6 at 2.40 to 2.57 and 1 at 3.03 Å) and 6 Rh at 2.81 to 2.98 Å. Si has 7 Rh (6 at 2.40 to 2.57 and 1 at 3.03 Å) and 4 Si (1 at 2.65, 1 at 2.75 and 2 at 2.95 Å).", "DFT ends in this structure both from the starting structure and from a learned potential's guess.", "Formation energy: −0.822 eV per atom, from fcc Rh (space group Fm-3m) and Si (space group Fd-3m).", "Cohesive energy: 5.88 eV per atom, from free atoms. The elements' own are Rh 5.44, Si 4.67. The calculated values leave out spin–orbit coupling, which lowers the cohesive energy of this crystal by 0.11 eV per atom, to 5.77. That estimate has only the changes in the elements' own cohesive energies.", "Magnetism: no moments. No lower state came from starting with parallel spins.", "Band gap (r²SCAN): none, as the valence and conduction bands overlap, by at least 0.41 eV. The density of states at the Fermi level, averaged over about 0.1 eV, is 0.07 per eV per atom."]}, "run_times": {"this_calculation": ["r²SCAN single point, 5 runs (8 atoms): from 7 s (336 k-points, light settings) to 17 s (336 k-points, spin-polarised, light settings) on 4 vCPUs (AMD EPYC), summing to 57 s.", "r²SCAN single point (8 atoms, 864 k-points): 8 s on 16 vCPUs (AMD EPYC).", "r²SCAN relaxation (8 atoms, 350 k-points, 6 steps): 9 s on 16 vCPUs (AMD EPYC).", "r²SCAN relaxation (8 atoms, 150 k-points, 6 steps): 14 s on 4 vCPUs (AMD EPYC).", "r²SCAN single point with band energies, 2 runs (8 atoms, 420 k-points): 9 s (bands at 574 k-points) and 32 s (bands at 1,982 k-points) on 16 vCPUs (AMD EPYC).", "r²SCAN single point with band energies, 2 runs (8 atoms, 420 k-points): 8 s (bands at 11 k-points) and 12 s (bands at 28 k-points) on 4 vCPUs (AMD EPYC).", "Together these used 22 vCPU-minutes."]}}